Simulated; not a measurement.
{"formula": "SrLaCuOsO6", "space_group": "P1", "property": "band gap", "method": {"name": "HSE06, without phonons or spin–orbit coupling", "program": "dft", "known_error": "In our tests on 44 magnetic insulators of 3d metals, HSE06 missed the measured gap, mostly an edge of absorption, by 0.7 eV on average, and was usually too wide."}, "notes": ["Whether the gap is direct is judged in the zone of the magnetic cell, which is twice as large as the crystal's primitive cell and folds its bands.", "Spin–orbit coupling, which is left out, may change this gap.", "The remaining notes are on the crystal's structure and ground state.", "r²SCAN binds monovalent Cu in oxides too weakly against divalent Cu and the metal, by about 0.1 eV for each Cu atom in our test against measurement. So it makes Cu₂O unstable against CuO and Cu, though the real one is stable.", "The magnetic orders were compared without spin–orbit coupling, which is strong on Os, and can change which is lowest.", "r²SCAN can choose the wrong magnetic order, or give one to a crystal that really has none."], "caution": "The crystal's structure or ground state is in some doubt; see the notes after the results.", "structure": {"cell": {"a": 5.41, "b": 5.438, "c": 5.641, "alpha": 118.08, "beta": 117.85, "gamma": 90.01}, "sites": [["Sr", "1a", 0, 0, 0], ["La", "1a", 0.5119, 0.5096, 0.0255], ["Cu", "1a", 0.7586, 0.2492, 0.5117], ["Os", "1a", 0.2518, 0.7484, 0.5107], ["O", "1a", 0.0989, 0.0922, 0.6031], ["O", "1a", 0.4286, 0.4313, 0.4505], ["O", "1a", 0.5046, 0.9285, 0.9716], ["O", "1a", 0.5482, 0.9507, 0.5069], ["O", "1a", 0.9375, 0.5459, 0.4904], ["O", "1a", 0.9899, 0.5619, 0.0523]], "relaxed_in": "r²SCAN", "starting_structure": "a calculated one from the Open Quantum Materials Database"}, "values": {"band_gap_eV": 2.33, "gap_type": "indirect", "least_direct_gap_eV": 2.47, "band_gap_with_spin_orbit_eV": null}, "ground_state": {"method": "r²SCAN", "program": "dft", "energy_above_hull_meV_per_atom": 16, "band_gap_eV": 0.62, "band_gap_with_spin_orbit_eV": 0.53, "magnetic_order": "antiferromagnetic"}, "notes_on_the_results": {"notes": ["HSE06 with spin–orbit coupling isn't set up here for magnets. The change that the coupling makes in r²SCAN would leave a gap of 2.24 eV, but what it does to this partly filled shell there needn't hold in HSE06.", "The remaining notes are on the crystal's structure and ground state.", "The crystal's relaxation began in space group I-4 with 10 atoms in the primitive cell, and didn't keep that symmetry.", "The pattern of the opposed spins is in doubt, since the order that was lowest in rougher runs seems to lack a change of structure by which the ground state gained.", "Against the structure on which the magnetic orders were first compared, the lowest one's relaxation strains the crystal by up to 1.3% and shifts atoms by up to 0.38 Å."]}, "run_times": {"this_property": ["HSE06 single point with band energies (20 atoms, 32 k-points, bands at 4 k-points, spin-polarised): 84 s on 16 vCPUs (Intel Xeon)."]}}